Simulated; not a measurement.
{"formula": "C15H16N2O3", "space_group": "P-1", "property": "relaxed structure and formation energy", "method": {"name": "r²SCAN+rVV10", "program": "dft", "known_error": "On molecular and organic crystals with hydrogen in our tests, none with a Hubbard U, it put 14 formation energies 0.1 eV per atom below their measured enthalpies, and made volumes 5% too small, on average. Its competing phases and elements may have used any of our builds. Put on one zero, their energies agreed within 0.13 meV per atom in nine of ten, but about one magnetic run in fifty ended in another state."}, "notes": ["The hull is built from a list of measured and predicted phases of these elements, in the same method. Most of those were relaxed by a learned potential and then loosely by DFT, which in a few left the potential's cell as it was.", "The formation energy leaves out zero-point energy, which matters with so much hydrogen, and in our tests those of compounds rich in N–H bonds lay 0.06 to 0.19 eV per atom below their measured enthalpies.", "The cohesive energy is relative to free atoms, and not to free molecules.", "An organic compound can lie far above the hull and still keep, since its bonds change only over high barriers.", "The groups are judged by their atoms' distances, and leave out bonds to metals.", "A label such as C1 counts that element's sites, in the structure's order.", "The formation energy is relative to graphite, H₂ molecules, O₂ molecules and N₂ molecules.", "Our list of phases has no other structure of this formula, so none was compared.", "In a crystal of molecules, the gap in r²SCAN+rVV10 was typically 35 to 45% narrower than by G₀W₀ in our tests."], "values": {"formation_energy_eV_per_atom": -0.224, "energy_above_hull_meV_per_atom": 163, "cohesive_energy_eV_per_atom": 4.98, "band_gap_eV": 3.17, "gap_is_direct": false, "least_direct_gap_eV": 3.23, "density_g_per_cm3": 1.39, "volume_Å3_per_atom": 9.06, "magnetic_order": "none", "covalent_groups_of_non_metals_per_formula_unit": {"C7H9N2": 1, "C8H7O3": 1}, "dimensions_of_bonding": 0, "is_polar": false, "nearest_neighbours_Å": {"H–N": 1.02, "C–H": 1.08, "C–O": 1.26, "C–N": 1.32, "C–C": 1.39}, "neighbours": {"C1 and C15": "3 C at 1.39 to 1.51 Å", "C2, C3, C6, C7, C8, C9, C10, C11 and C14": "1 H at 1.08 to 1.09 Å and 2 C at 1.39 to 1.40 Å (C–C–C 119 to 121°)", "C4": "2 N at 1.32 Å (119° apart) and 1 C at 1.47 Å", "C5": "3 H (1 at 1.09 and 2 at 1.10 Å) and 1 O at 1.42 Å", "C12": "2 O at 1.26 Å (124° apart) and 1 C at 1.51 Å", "C13": "1 O at 1.36 Å and 2 C at 1.40 and 1.41 Å", "H1, H3, H4, H6, H7, H8, H9, H10, H11, H12, H15 and H16": "1 C at 1.08 to 1.10 Å", "H2, H13 and H14": "1 N at 1.02 to 1.03 Å, facing 1 O at 1.79 to 1.91 Å (N–H···O 159 to 177°)", "H5": "1 N at 1.04 Å, facing 1 O at 1.71 Å (N–H···O 172°)", "O1 and O3": "1 C at 1.26 Å", "O2": "2 C at 1.36 and 1.42 Å (118° apart)", "N1 and N2": "2 H at 1.02 to 1.04 Å (118 to 119° apart) and 1 C at 1.32 Å"}, "lowest_mixture_of_other_formulas": [{"formula": "NH3·H2O", "space_group": "Pbca", "share_of_atoms": 0.389, "formation_energy_eV_per_atom": -0.675}, {"formula": "C", "share_of_atoms": 0.389}, {"formula": "CH4", "space_group": "I-43m", "share_of_atoms": 0.139, "formation_energy_eV_per_atom": -0.258, "structure_is_from": "the Materials Project"}, {"formula": "H2O", "space_group": "R-3", "share_of_atoms": 0.083, "formation_energy_eV_per_atom": -1.067, "structure_is_from": "the Materials Project"}], "energy_above_that_mixture_meV_per_atom": 163}, "structure": {"cell": {"a": 7.366, "b": 8.627, "c": 11.624, "alpha": 65.99, "beta": 81.75, "gamma": 75.53}, "sites": [["C", "2i", 0.0108, 0.3338, 0.1576], ["C", "2i", 0.0441, 0.5186, 0.8132], ["C", "2i", 0.081, 0.5264, 0.2403], ["C", "2i", 0.1156, 0.7094, 0.9071], ["C", "2i", 0.1648, 0.6682, 0.4982], ["C", "2i", 0.1912, 0.2305, 0.1854], ["C", "2i", 0.2604, 0.424, 0.2666], ["C", "2i", 0.2441, 0.1206, 0.6917], ["C", "2i", 0.3146, 0.275, 0.2403], ["C", "2i", 0.3237, 0.1413, 0.7848], ["C", "2i", 0.3375, 0.1512, 0.5747], ["C", "2i", 0.4192, 0.7992, 0.1304], ["C", "2i", 0.4111, 0.7787, 0.356], ["C", "2i", 0.4914, 0.7974, 0.4501], ["C", "2i", 0.5041, 0.8103, 0.2366], ["H", "2i", 0.0403, 0.6431, 0.2599], ["H", "2i", 0.0693, 0.0752, 0.0832], ["H", "2i", 0.0399, 0.6269, 0.4922], ["H", "2i", 0.1235, 0.772, 0.5341], ["H", "2i", 0.1413, 0.8618, 0.9961], ["H", "2i", 0.1098, 0.0826, 0.7105], ["H", "2i", 0.1825, 0.4353, 0.8344], ["H", "2i", 0.239, 0.1161, 0.1632], ["H", "2i", 0.2615, 0.5584, 0.5622], ["H", "2i", 0.2536, 0.1179, 0.8771], ["H", "2i", 0.2781, 0.1361, 0.5008], ["H", "2i", 0.3567, 0.4616, 0.3076], ["H", "2i", 0.3368, 0.5045, 0.9174], ["H", "2i", 0.3699, 0.6497, 0.9795], ["H", "2i", 0.4538, 0.1935, 0.2607], ["H", "2i", 0.4212, 0.7734, 0.5422], ["O", "2i", 0.2563, 0.8891, 0.1018], ["O", "2i", 0.2459, 0.7278, 0.3734], ["O", "2i", 0.515, 0.7055, 0.0747], ["N", "2i", 0.057, 0.8421, 0.9414], ["N", "2i", 0.2874, 0.6159, 0.933]], "relaxed_in": "r²SCAN+rVV10", "before_relaxation": {"source": "a measured one from the Crystallography Open Database", "space_group": "P-1", "cell": {"a": 7.515, "b": 9.139, "c": 11.65, "alpha": 69.61, "beta": 80.5, "gamma": 72.48}, "sites": [["C", "2i", 0.002, 0.3356, 0.1582], ["C", "2i", 0.052, 0.5193, 0.8162], ["C", "2i", 0.0678, 0.5216, 0.2388], ["C", "2i", 0.1197, 0.7063, 0.907], ["C", "2i", 0.1763, 0.6697, 0.4934], ["C", "2i", 0.1776, 0.2326, 0.1892], ["C", "2i", 0.2414, 0.4184, 0.2684], ["C", "2i", 0.27, 0.1105, 0.702], ["C", "2i", 0.2954, 0.2746, 0.2446], ["C", "2i", 0.3506, 0.1306, 0.7937], ["C", "2i", 0.3507, 0.146, 0.585], ["C", "2i", 0.4042, 0.7977, 0.1307], ["C", "2i", 0.4103, 0.7793, 0.3519], ["C", "2i", 0.4903, 0.7988, 0.4434], ["C", "2i", 0.4906, 0.8156, 0.232], ["H", "2i", 0.0291, 0.6233, 0.2565], ["H", "2i", 0.05, 0.097, 0.0804], ["H", "2i", 0.07, 0.623, 0.4938], ["H", "2i", 0.128, 0.7639, 0.5268], ["H", "2i", 0.131, 0.855, 0.9866], ["H", "2i", 0.1583, 0.0719, 0.7212], ["H", "2i", 0.1743, 0.4461, 0.8369], ["H", "2i", 0.2178, 0.1307, 0.1719], ["H", "2i", 0.2759, 0.583, 0.5466], ["H", "2i", 0.2934, 0.106, 0.8767], ["H", "2i", 0.2956, 0.1322, 0.521], ["H", "2i", 0.3254, 0.4478, 0.3061], ["H", "2i", 0.333, 0.522, 0.9197], ["H", "2i", 0.361, 0.638, 0.981], ["H", "2i", 0.4172, 0.2014, 0.2667], ["H", "2i", 0.4346, 0.7737, 0.5268], ["O", "2i", 0.2518, 0.8958, 0.0962], ["O", "2i", 0.2542, 0.7238, 0.3714], ["O", "2i", 0.4913, 0.6892, 0.0856], ["N", "2i", 0.0593, 0.8363, 0.9404], ["N", "2i", 0.2885, 0.6128, 0.9338]]}}, "measured": ["Measured at 298 K: a = 7.515 Å, b = 9.139 Å, c = 11.650 Å, α = 69.61°, β = 80.50° and γ = 72.48° (Portalone, Acta Crystallographica E, 2013; COD 2238225). The relaxed volume is 8.5% smaller. In the measured cell, the relaxed fractional coordinates put every atom but H within 0.26 Å of its measured place, and every H within 0.38 Å. A measured place of H is often rough, above all where it was found with X-rays, which hardly see H and put it too near the atom that it is bonded to."], "notes_on_the_results": {"notes": ["DFT reaches this structure both by itself and after a learned potential has taken the relaxation's first steps. No distortion of lower symmetry was looked for, except any that an order of spins or orbitals brings, so the crystal may be unstable against one.", "Its volume ends 9% smaller than in the measured structure from which it began. The calculation leaves out thermal and zero-point expansion.", "The strongest bonds, judged by their lengths, form separate C₇H₉N₂ and C₈H₇O₃ groups, and the shortest contact between those is H–O at 1.71 Å. Between atoms other than H it is O–N at 2.74 Å.", "No moments survive from a start with parallel spins.", "The band gap is indirect, from the zone-boundary point k = (0, 0.5, 0) to the zone-boundary point k = (0.5, 0.5, 0). The least direct gap lies at a point near k = (0.2, 0.5, 0). Here k is in the reciprocal axes of the conventional cell."]}, "run_times": {"relaxation_and_ground_state": ["The learned potential PET-MAD, first guess at the structure, which DFT may not use (72 atoms): 49 s on 4 vCPUs (AMD EPYC).", "r²SCAN+rVV10 single point, 2 runs (72 atoms, 18 k-points, spin-polarised): 9 to 11 s each on 16 vCPUs (AMD EPYC).", "r²SCAN+rVV10 relaxation, 5 runs (72 atoms): from 6 s (18 k-points, 2 steps) to 86 s (18 k-points, 16 steps) on 16 vCPUs, summing to 2.1 min.", "r²SCAN+rVV10 single point with band energies, 2 runs (72 atoms, 18 k-points): 27 s (bands at 95 k-points) and 36 s (bands at 59 k-points) on 16 vCPUs.", "Together these used 59 vCPU-minutes."]}}